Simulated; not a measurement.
{"material": "amorphous Hf₅₀Al₂₆Zr₁₅La₉ oxynitride with 31% N", "family": "amorphous high-κ oxides", "design": {"base": "Hf", "second": "La", "second_percent": 9, "third": "Zr", "third_percent": 15, "fourth": "Al", "fourth_percent": 26, "nitrogen": 31}, "nominal_atomic_percent": {"Al": 10.08, "Hf": 19.38, "La": 3.49, "N": 18.98, "O": 42.26, "Zr": 5.81}, "method": "One cell of this glass, which learned potentials quenched from the melt and DFT then relaxed. One cell's values scatter about the glass's. Springs kept the hot anions from pairing. So fast a quench leaves more disorder than a real glass has, and the composition may really crystallise or unmix. VASP then calculated the cells in r²SCAN+rVV10 at one k-point, without spin. A learned potential proposes how the ions follow a strain or a field, and directions in which it slides are pinned. That can leave one cell's modulus a fifth too high. The moduli are Voigt's averages, an upper bound. Neighbours are counted within 1.32 times the cation's usual distance to its three nearest anions, and their means are over the cations. The mean bond length averages each kind of bond's median. The formation energy is from the elements' crystals and molecules, with no correction. The electrons' responses are plain r²SCAN's. The spectrum is of independent electrons on a finer mesh, with the empty bands raised by HSE06's shift. Tauc's line is fitted where α is 30,000 to 200,000 per cm, and no gap is given where it ends well below the cells' lowest transitions. The index is at 633 nm, from ε∞ in a finite field, with that spectrum's dispersion.", "check_against_measurements": {"summary": "Against measurements on dense films and bulk glasses of oxides and oxynitrides, this method's mean error, and its root-mean-square error in a change, were: density 1% low and 5% (45 cases); Young's modulus 18% low and 21% (29 cases); index 1% high and 3% (34 cases); dielectric constant κ 3% low and 37% (76 cases); Tauc gap 13% low and 23% (31 cases, and 1 with no value). Over amorphous materials of all sorts, they were 1% high and 2% for 50 bond lengths, and 1% high and 13% for 53 coordination numbers. No formation energy or thermal conductivity was compared.", "properties": {"density": {"bar": "met", "least_change_taken_as_resolved": "12%"}, "Young's modulus": {"bar": "missed, with an error in a change of 21% (23% among films), against a bar of 11% and 64% for predicting no change", "least_change_taken_as_resolved": "26%"}, "refractive index": {"bar": "missed, with an error in a change of 4.1% among films, against a bar of 3.5% and 19% for predicting no change", "least_change_taken_as_resolved": "7%"}, "dielectric constant κ": {"bar": "missed, with an error in a change of 37% (45% among films), against a bar of 15% and 90% for predicting no change", "least_change_taken_as_resolved": "57%"}, "Tauc gap": {"bar": "missed, with an error in a change of 23%, against a bar of 9% and 39% for predicting no change", "least_change_taken_as_resolved": "26%"}, "mean bond length": {"bar": "missed, with an error in a change of 2.7% among films, against a bar of 2% and 22% for predicting no change", "least_change_taken_as_resolved": "4%"}, "mean coordination number": {"bar": "missed, with an error in a change of 13% (15% among films), against a bar of 10% and 69% for predicting no change", "least_change_taken_as_resolved": "17%"}}}, "atoms_in_the_cell": {"Al": 10, "Hf": 20, "La": 3, "N": 19, "O": 43, "Zr": 6}, "density_g_per_cm3": 7.589, "youngs_modulus_gpa": 158.02, "mean_coordination": 5.769, "mean_bond_length_angstrom": 2.117, "formation_energy_ev_per_atom": -2.942, "static_dielectric_constant": 20.08, "refractive_index": 2.267, "tauc_gap_ev": 3.61, "bulk_modulus_gpa": 119.862, "shear_modulus_gpa": 61.713, "electronic_dielectric_constant": 4.888, "hse06_gap_between_levels_at_gamma_ev": 3.406, "failures": [], "structure_from_the_learned_potential": {"cubic_cell_side_angstrom": 10.818, "positions_angstrom": {"Al": [[5.578, 2.734, 6.406], [0.519, 4.588, 3.662], [9.355, 7.27, 7.203], [1.332, 10.048, 9.109], [1.586, 2.566, 8.339], [1.032, 7.274, 1.754], [10.64, 3.798, 0.03], [10.759, 7.221, 9.745], [5.588, 8.444, 8.845], [3.054, 6.693, 10.054]], "Hf": [[3.523, 6.848, 3.825], [8.768, 9.686, 9.322], [4.317, 3.98, 9.041], [9.059, 9.656, 4.402], [7.16, 0.293, 7.009], [9.588, 1.459, 2.542], [3.82, 9.301, 0.981], [2.893, 4.291, 1.941], [9.625, 1.805, 9.162], [3.047, 8.991, 6.192], [7.714, 5.237, 8.53], [2.172, 3.0, 5.531], [8.591, 4.637, 2.425], [0.311, 7.213, 4.71], [7.129, 0.001, 1.063], [7.837, 6.414, 4.693], [4.965, 6.563, 6.908], [4.674, 0.66, 9.403], [1.833, 5.679, 7.199], [5.684, 3.598, 3.33]], "La": [[1.841, 1.391, 0.633], [5.782, 6.303, 0.935], [9.279, 3.246, 5.646]], "N": [[2.893, 10.614, 2.265], [7.318, 4.479, 4.151], [4.537, 2.677, 4.876], [8.138, 0.807, 10.254], [10.799, 8.452, 2.866], [0.902, 4.788, 5.491], [5.268, 10.574, 0.298], [4.454, 8.471, 7.441], [0.635, 2.221, 6.67], [3.09, 6.718, 5.9], [9.146, 0.405, 7.653], [8.319, 3.311, 8.775], [10.006, 3.334, 3.206], [2.801, 3.745, 7.407], [1.775, 6.011, 2.92], [9.795, 0.776, 4.588], [9.724, 5.962, 3.674], [10.702, 9.073, 9.637], [4.67, 8.088, 2.554]], "O": [[6.293, 4.807, 9.912], [0.35, 0.378, 2.01], [1.748, 9.95, 7.38], [2.357, 7.723, 0.647], [3.092, 2.23, 9.442], [0.314, 3.519, 9.175], [8.633, 10.216, 2.425], [1.344, 3.92, 0.833], [4.088, 2.599, 2.129], [6.409, 6.929, 8.37], [10.513, 6.873, 0.66], [5.478, 2.42, 9.984], [7.283, 9.991, 5.379], [6.599, 4.119, 1.559], [4.578, 7.854, 10.245], [3.747, 5.928, 8.497], [0.2, 9.406, 5.272], [2.853, 10.303, 10.022], [10.298, 2.078, 0.403], [9.373, 6.432, 8.895], [4.35, 10.042, 5.021], [4.524, 5.21, 2.98], [9.029, 4.346, 0.428], [6.304, 10.067, 8.659], [9.197, 7.815, 5.443], [2.264, 8.434, 4.239], [7.216, 2.099, 6.06], [3.68, 5.127, 0.072], [5.634, 4.309, 7.347], [5.788, 7.051, 5.044], [8.379, 8.622, 7.758], [5.83, 0.06, 2.996], [7.849, 8.929, 0.231], [7.892, 6.44, 1.626], [7.675, 1.894, 1.832], [0.809, 0.948, 9.042], [2.163, 0.815, 4.782], [0.292, 7.076, 6.837], [1.46, 6.482, 9.216], [8.315, 5.753, 6.597], [7.681, 8.181, 3.46], [5.283, 1.313, 7.492], [1.93, 3.372, 3.476]], "Zr": [[1.225, 10.204, 3.488], [5.844, 9.106, 3.941], [9.036, 8.049, 1.725], [0.099, 0.31, 6.494], [4.0, 0.903, 3.674], [7.308, 3.0, 10.692]]}}, "structure_relaxed_by_dft": {"cubic_cell_side_angstrom": 10.801, "positions_angstrom": {"Al": [[5.564, 2.748, 6.391], [0.52, 4.567, 3.649], [9.339, 7.242, 7.178], [1.322, 10.034, 9.114], [1.584, 2.559, 8.329], [1.03, 7.263, 1.751], [10.619, 3.808, 0.025], [10.736, 7.211, 9.727], [5.574, 8.444, 8.824], [3.054, 6.686, 10.043]], "Hf": [[3.535, 6.835, 3.813], [8.73, 9.674, 9.28], [4.311, 3.972, 9.041], [9.057, 9.627, 4.401], [7.128, 0.31, 6.98], [9.565, 1.437, 2.515], [3.815, 9.284, 0.987], [2.884, 4.3, 1.95], [9.606, 1.807, 9.148], [3.023, 8.988, 6.178], [7.694, 5.226, 8.502], [2.176, 3.003, 5.529], [8.574, 4.595, 2.414], [0.323, 7.161, 4.701], [7.103, 10.8, 1.073], [7.829, 6.402, 4.668], [4.959, 6.55, 6.894], [4.651, 0.655, 9.385], [1.849, 5.673, 7.207], [5.678, 3.57, 3.302]], "La": [[1.842, 1.409, 0.647], [5.785, 6.3, 0.914], [9.261, 3.242, 5.636]], "N": [[2.887, 10.612, 2.274], [7.299, 4.467, 4.138], [4.507, 2.684, 4.869], [8.109, 0.829, 10.253], [10.779, 8.431, 2.862], [0.934, 4.78, 5.482], [5.251, 10.547, 0.281], [4.428, 8.472, 7.43], [0.631, 2.22, 6.671], [3.104, 6.71, 5.883], [9.115, 0.4, 7.645], [8.283, 3.293, 8.736], [9.998, 3.302, 3.2], [2.815, 3.732, 7.41], [1.777, 6.007, 2.926], [9.805, 0.762, 4.581], [9.731, 5.9, 3.692], [10.656, 9.062, 9.613], [4.687, 8.068, 2.533]], "O": [[6.284, 4.792, 9.889], [0.344, 0.356, 2.005], [1.753, 9.946, 7.394], [2.348, 7.712, 0.648], [3.077, 2.227, 9.433], [0.312, 3.514, 9.161], [8.629, 10.203, 2.419], [1.313, 3.95, 0.864], [4.067, 2.593, 2.11], [6.388, 6.931, 8.37], [10.49, 6.86, 0.657], [5.454, 2.412, 9.972], [7.283, 9.977, 5.367], [6.583, 4.121, 1.545], [4.561, 7.852, 10.223], [3.732, 5.921, 8.48], [0.214, 9.372, 5.281], [2.838, 10.291, 10.029], [10.28, 2.088, 0.417], [9.365, 6.416, 8.872], [4.363, 10.01, 5.015], [4.523, 5.205, 2.964], [9.002, 4.35, 0.406], [6.313, 10.061, 8.636], [9.194, 7.785, 5.423], [2.275, 8.422, 4.221], [7.192, 2.095, 6.015], [3.67, 5.121, 0.073], [5.636, 4.324, 7.332], [5.798, 7.058, 5.035], [8.36, 8.588, 7.726], [5.832, 0.067, 2.988], [7.819, 8.926, 0.224], [7.884, 6.433, 1.692], [7.637, 1.909, 1.841], [0.8, 0.948, 9.031], [2.176, 0.779, 4.81], [0.297, 7.043, 6.828], [1.463, 6.496, 9.202], [8.296, 5.739, 6.576], [7.702, 8.183, 3.45], [5.268, 1.332, 7.481], [1.93, 3.351, 3.469]], "Zr": [[1.228, 10.182, 3.487], [5.857, 9.089, 3.952], [9.019, 8.059, 1.7], [0.109, 0.307, 6.491], [4.001, 0.902, 3.681], [7.274, 2.99, 10.664]]}}, "run_times": ["melt and quench on the learned potential PET-MAD-S 1.6, 6 runs (98 to 103 atoms): 4,088 to 6,472 s each on 4 vCPUs (Intel Xeon).", "r²SCAN+rVV10 relaxation in VASP, 6 runs (98 to 103 atoms): 281 to 5,448 s each on 16 vCPUs (AMD EPYC, Intel Xeon).", "r²SCAN response to a field in VASP, 4 runs (98 to 103 atoms): 1,492 to 3,455 s each on 16 vCPUs (AMD EPYC, Intel Xeon).", "r²SCAN+rVV10 force constants in VASP, 4 runs (98 to 103 atoms): 685 to 1,208 s each on 16 vCPUs (AMD EPYC).", "r²SCAN+rVV10 elastic constants in VASP, 6 runs (98 to 103 atoms): 875 to 1,467 s each on 16 vCPUs (AMD EPYC, Intel Xeon).", "HSE06 levels in VASP, 4 runs (98 to 103 atoms): 162 to 385 s each on 16 vCPUs (AMD EPYC, Intel Xeon).", "r²SCAN optical spectrum in VASP, 4 runs (98 to 103 atoms): 571 to 781 s each on 16 vCPUs (AMD EPYC, Intel Xeon)."]}